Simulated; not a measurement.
{"formula": "C10H14F3NO3S", "space_group": "P2_1", "property": "refractive index and optical absorption", "method": {"name": "r²SCAN+rVV10 by independent particles, moved to HSE06's gap, without excitons, local fields, phonons or spin–orbit coupling", "program": "dft", "known_error": "In our tests on three crystals of molecules or rare-gas atoms the refractive index was 6 to 9% too high, partly because their relaxed cells are denser than the measured ones."}, "notes": ["Local fields, which are strong in a molecule or a molecular ion, would lower the index most along its bonds, and can halve the birefringence, though they hardly changed a carbonate's.", "The onsets rest on HSE06's gap, which is too narrow in such crystals, and leave out excitons, which lower a real edge and so take back much of that error, or reverse it. In our two tests, that gap lay 0.3 and 0.4 eV above the measured edge of absorption.", "The remaining notes are on the crystal's structure and ground state.", "In a crystal of molecules, the gap in r²SCAN+rVV10 was typically 35 to 45% narrower than by G₀W₀ in our tests."], "caution": "Some of these results are doubtful; see the notes after them.", "structure": {"cell": {"a": 8.193, "b": 9.066, "c": 8.718, "beta": 110.07}, "sites": [["C", "2a", 0.0091, 0, 0.2695], ["C", "2a", 0.0951, 0.6334, 0.7236], ["C", "2a", 0.0995, 0.4765, 0.5232], ["C", "2a", 0.1576, 0.6186, 0.6021], ["C", "2a", 0.203, 0.0292, 0.3002], ["C", "2a", 0.2279, 0.0925, 0.1478], ["C", "2a", 0.3327, 0.5982, 0.1283], ["C", "2a", 0.3798, 0.231, 0.7876], ["C", "2a", 0.3911, 0.9521, 0.7736], ["C", "2a", 0.4778, 0.0974, 0.759], ["H", "2a", 0.0468, 0.4394, 0.8455], ["H", "2a", 0.1101, 0.7267, 0.8043], ["H", "2a", 0.2365, 0.6935, 0.5608], ["H", "2a", 0.2268, 0.2244, 0.4367], ["H", "2a", 0.2408, 0.2214, 0.7203], ["H", "2a", 0.2698, 0.9224, 0.3221], ["H", "2a", 0.255, 0.9507, 0.6945], ["H", "2a", 0.2575, 0.5121, 0.1615], ["H", "2a", 0.271, 0.7044, 0.131], ["H", "2a", 0.33, 0.5779, 0.0039], ["H", "2a", 0.3966, 0.938, 0.8997], ["H", "2a", 0.3983, 0.2391, 0.9176], ["H", "2a", 0.4288, 0.3326, 0.7513], ["H", "2a", 0.4572, 0.8592, 0.7408], ["O", "2a", -0.002, 0.9075, 0.3985], ["O", "2a", 0.1265, 0.4188, 0.4088], ["O", "2a", 0.4263, 0.7493, 0.4557], ["N", "2a", 0.2762, 0.1198, 0.4429], ["S", "2a", 0.4892, 0.1043, 0.5505], ["F", "2a", 0.1594, 0.2285, 0.1093], ["F", "2a", 0.154, 1.0059, 0.0163], ["F", "2a", 0.3981, 0.103, 0.1685]], "relaxed_in": "r²SCAN+rVV10", "starting_structure": "a measured one from the Crystallography Open Database"}, "values": {"refractive_index_at_long_wavelengths": 1.6, "electronic_permittivity": 2.55, "refractive_index_at_589_nm": 1.62, "refractive_index_at_589_nm_by_polarisation": {"at 37° from a": 1.57, "along b": 1.58, "at 16° from c": 1.7}, "birefringence_at_long_wavelengths": 0.111, "birefringence_at_589_nm": 0.124, "abbe_number": 45, "onset_of_direct_absorption_at_1_per_μm_eV": 4.1, "onset_above_band_gap_eV": 0.06, "onset_of_direct_absorption_at_10_per_μm_eV": 5.38, "direct_absorption_at_589_nm_per_μm": 0, "efficiency_of_an_ideal_solar_cell_0.5_μm_thick_by_direct_absorption_percent": 0.0}, "ground_state": {"method": "r²SCAN+rVV10", "program": "dft", "energy_above_hull_meV_per_atom": 264, "magnetic_order": "none"}, "notes_on_the_results": {"notes": ["Every transition is moved up by 1.09 eV, which makes the least direct gap 4.04 eV, as in HSE06. That is also its band gap.", "The transition across r²SCAN+rVV10's least direct gap, at Γ, is weak: its Kane energy 2|p|²/m is 0.01 eV, as a mean over polarisations. The first transition at that point whose mean Kane energy is 1 eV or more lies 2.20 eV higher.", "Some polarisation reaches 1 per μm at 4.07 eV, but from 4.51 to 5.31 eV none does, and only at 5.39 eV do they all. The first polarisation lies at 16° from c and the last at 42° from c, 58° apart. In between, the strongest absorption falls back to 0.00 per μm, at 4.67 eV.", "Up to 11 eV, the mean ε₂, smoothed by 0.1 eV, has peaks of 0.97 at 5.7 eV, 2.4 at 6.2 eV, 0.75 at 7.9 eV and 1.9 at 10.1 eV.", "A weaker band lies below the main absorption, and the onset at 1 per μm may be either's.", "The remaining notes are on the crystal's structure and ground state.", "Its volume ends 8% smaller than in the measured structure from which it began. The calculation leaves out thermal and zero-point expansion."]}, "run_times": {"this_property": ["HSE06 single point with band energies (64 atoms, 20 k-points, bands at 6 k-points): 45 s on 32 vCPUs (Intel Xeon).", "r²SCAN+rVV10 single point with independent-particle optics (64 atoms, 36 k-points, 254 bands, k·p interpolation between the k-points): 84 s on 16 vCPUs (Intel Xeon).", "r²SCAN+rVV10 single point with independent-particle optics (64 atoms, 36 k-points, 1 k-point for the optics, 89 empty bands): 60 s on 16 vCPUs (Intel Xeon).", "Together these used 62 vCPU-minutes."]}}